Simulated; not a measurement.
{"material": "amorphous Ta₀.₇Sc₀.₃O₂.₂ on GaN", "family": "amorphous insulators on GaN and silicon carbide", "design": {"channel": "GaN", "host": "Ta", "guest": "Sc", "share": 0.3, "nitrogen": 0}, "what": "one periodic stack of amorphous Ta₀.₇Sc₀.₃O₂.₂ and GaN(0001), with two interfaces", "formula": "Ga120Sc10Ta24H18N120O84", "method": "Quenched from the melt with the learned potential PET-MAD, and partly relaxed in r²SCAN with the channel's inner planes held. The barriers use this stack's line-up, HSE06 edges for the channel, and dielectric-dependent PBE0 edges for the vibrating glass. The channel is two mirrored halves, whose backs are capped with hydrogen and face each other across a gap.", "check_against_measurements": {"summary": "Barriers for holes were compared with 18 photoemission values from three groups, mostly of simple oxides on GaN. A change of insulator within one group's values was 0.63 eV off, against 1.03 eV for predicting no change, but among the metal oxides alone it was hardly better than predicting no change. Barriers for electrons failed the same check (1.6 eV off, no better than no change), and oxynitrides, the interface's own dipole and the other properties are unchecked.", "properties": {"barrier for holes": {"bar": "missed, with an error in a change of 0.63 eV, where 0.5 was allowed and predicting no change gives 1.03", "least_change_taken_as_resolved": "0.65 eV"}}, "failed": {"barrier for electrons": "an error in a change of 1.63 eV, against a bar of 0.50 and 1.60 for predicting no change"}}, "known_limit": "Against 12 measured cases on GaN and SiC, ten of this method's conduction edges were within about 0.8 eV, as often high as low. MgO's was about 3 eV too low, and that of an oxide of Al and Ti 1.5 eV too high. So a change in the barrier for electrons between insulators was no better than predicting none.", "caveats": ["By our own rule, a cell is partly crystallised if its cations' strongest Bragg peak is over half a perfect crystal's. Glassy ones have 0.15 to 0.4 of it, and some lie between.", "The hybrid's gaps of these glasses can miss those of real films by about 2 eV either way. Silica's is 9.9 eV against a measured 8.9 (Afanas'ev and Stesmans, 2000), and MgO's barriers on GaN are 2.3 eV for holes and 0.1 for electrons, against a measured 1.2 and 2.8 (Supardan and colleagues, 2019)."], "against_photoemission": "This very pair wasn't compared. In the check's Ta₂O₅ on GaN, the insulator's conduction edge over the channel's valence edge is 0.78 eV above one group's measured value, and the barrier for holes is 0.44 eV above one group's measured value. This design may miss by another amount.", "quench_ps": 13.8, "partly_crystallised": false, "strongest_bragg_peak_of_the_cations": 0.397, "barriers_ev": {"electrons": 1.319, "holes": 1.355}, "r2scan_gap_at_one_k_point_ev": 2.294, "largest_force_left_ev_angstrom": 0.201, "structure_from_learned_potential": {"lattice_angstrom": [[9.567, 5.524, 0.0], [-9.567, 5.524, 0.0], [0.0, 0.0, 46.563]], "sites_fractional": [["Ga", 0.0056, 0.503, 0.602], ["Ga", 0.1685, 0.833, 0.6008], ["Ga", 0.0024, 0.9995, 0.6011], ["Ga", 0.168, 0.3276, 0.6013], ["Ga", 0.3372, 0.6751, 0.6042], ["Ga", 0.3373, 0.168, 0.6015], ["Ga", 0.5028, 0.5018, 0.6033], ["Ga", 0.6701, 0.8342, 0.602], ["Ga", 0.5103, 0.0022, 0.6048], ["Ga", 0.6684, 0.3315, 0.6021], ["Ga", 0.8306, 0.663, 0.6007], ["Ga", 0.8395, 0.1717, 0.6026], ["N", 0.1707, 0.6673, 0.5881], ["N", 0.3409, 0.0009, 0.5899], ["N", 0.1693, 0.1643, 0.5872], ["N", 0.3348, 0.5028, 0.5912], ["N", 0.5035, 0.8358, 0.5885], ["N", 0.5038, 0.3356, 0.5886], ["N", 0.6669, 0.6662, 0.588], ["N", 0.8368, 0.0035, 0.5892], ["N", 0.6708, 0.1683, 0.5889], ["N", 0.8357, 0.4982, 0.5889], ["N", 0.9982, 0.8302, 0.5879], ["N", 0.0053, 0.3359, 0.588], ["Ga", 0.1676, 0.6664, 0.5466], ["Ga", 0.3353, 0.0003, 0.5473], ["Ga", 0.1669, 0.1664, 0.546], ["Ga", 0.3338, 0.5011, 0.5477], ["Ga", 0.5, 0.8339, 0.5471], ["Ga", 0.5006, 0.3339, 0.5468], ["Ga", 0.6663, 0.6667, 0.5465], ["Ga", 0.8337, 0.0006, 0.547], ["Ga", 0.6668, 0.1663, 0.547], ["Ga", 0.8338, 0.4994, 0.5467], ["Ga", 0.9996, 0.8328, 0.5463], ["Ga", 0.0004, 0.3335, 0.5466], ["N", 0.0, 0.5, 0.533], ["N", 0.1667, 0.8333, 0.533], ["N", 0.0, 0.0, 0.533], ["N", 0.1667, 0.3333, 0.533], ["N", 0.3333, 0.6667, 0.533], ["N", 0.3333, 0.1667, 0.533], ["N", 0.5, 0.5, 0.533], ["N", 0.6667, 0.8333, 0.533], ["N", 0.5, 0.0, 0.533], ["N", 0.6667, 0.3333, 0.533], ["N", 0.8333, 0.6667, 0.533], ["N", 0.8333, 0.1667, 0.533], ["Ga", 0.0, 0.5, 0.491], ["Ga", 0.1667, 0.8333, 0.491], ["Ga", 0.0, 0.0, 0.491], ["Ga", 0.1667, 0.3333, 0.491], ["Ga", 0.3333, 0.6667, 0.491], ["Ga", 0.3333, 0.1667, 0.491], ["Ga", 0.5, 0.5, 0.491], ["Ga", 0.6667, 0.8333, 0.491], ["Ga", 0.5, 0.0, 0.491], ["Ga", 0.6667, 0.3333, 0.491], ["Ga", 0.8333, 0.6667, 0.491], ["Ga", 0.8333, 0.1667, 0.491], ["N", 0.1667, 0.6667, 0.4773], ["N", 0.3333, 1.0, 0.4773], ["N", 0.1667, 0.1667, 0.4773], ["N", 0.3333, 0.5, 0.4773], ["N", 0.5, 0.8333, 0.4773], ["N", 0.5, 0.3333, 0.4773], ["N", 0.6667, 0.6667, 0.4773], ["N", 0.8333, 1.0, 0.4773], ["N", 0.6667, 0.1667, 0.4773], ["N", 0.8333, 0.5, 0.4773], ["N", 0.0, 0.8333, 0.4773], ["N", 1.0, 0.3333, 0.4773], ["Ga", 0.1667, 0.6667, 0.4352], ["Ga", 0.3333, 1.0, 0.4352], ["Ga", 0.1667, 0.1667, 0.4352], ["Ga", 0.3333, 0.5, 0.4352], ["Ga", 0.5, 0.8333, 0.4352], ["Ga", 0.5, 0.3333, 0.4352], ["Ga", 0.6667, 0.6667, 0.4352], ["Ga", 0.8333, 1.0, 0.4352], ["Ga", 0.6667, 0.1667, 0.4352], ["Ga", 0.8333, 0.5, 0.4352], ["Ga", 0.0, 0.8333, 0.4352], ["Ga", 1.0, 0.3333, 0.4352], ["N", 0.0, 0.5, 0.4215], ["N", 0.1667, 0.8333, 0.4215], ["N", 0.0, 0.0, 0.4215], ["N", 0.1667, 0.3333, 0.4215], ["N", 0.3333, 0.6667, 0.4215], ["N", 0.3333, 0.1667, 0.4215], ["N", 0.5, 0.5, 0.4215], ["N", 0.6667, 0.8333, 0.4215], ["N", 0.5, 0.0, 0.4215], ["N", 0.6667, 0.3333, 0.4215], ["N", 0.8333, 0.6667, 0.4215], ["N", 0.8333, 0.1667, 0.4215], ["Ga", 0.0, 0.5, 0.3795], ["Ga", 0.1667, 0.8333, 0.3795], ["Ga", 0.0, 0.0, 0.3795], ["Ga", 0.1667, 0.3333, 0.3795], ["Ga", 0.3333, 0.6667, 0.3795], ["Ga", 0.3333, 0.1667, 0.3795], ["Ga", 0.5, 0.5, 0.3795], ["Ga", 0.6667, 0.8333, 0.3795], ["Ga", 0.5, 0.0, 0.3795], ["Ga", 0.6667, 0.3333, 0.3795], ["Ga", 0.8333, 0.6667, 0.3795], ["Ga", 0.8333, 0.1667, 0.3795], ["N", 0.1667, 0.6667, 0.3657], ["N", 0.3333, 1.0, 0.3657], ["N", 0.1667, 0.1667, 0.3657], ["N", 0.3333, 0.5, 0.3657], ["N", 0.5, 0.8333, 0.3657], ["N", 0.5, 0.3333, 0.3657], ["N", 0.6667, 0.6667, 0.3657], ["N", 0.8333, 1.0, 0.3657], ["N", 0.6667, 0.1667, 0.3657], ["N", 0.8333, 0.5, 0.3657], ["N", 0.0, 0.8333, 0.3657], ["N", 1.0, 0.3333, 0.3657], ["H", 0.3333, 1.0, 0.3438], ["H", 0.1667, 0.1667, 0.3438], ["H", 0.3333, 0.5, 0.3438], ["H", 0.5, 0.8333, 0.3438], ["H", 0.6667, 0.6667, 0.3438], ["H", 0.6667, 0.1667, 0.3438], ["H", 0.8333, 0.5, 0.3438], ["H", 0.0, 0.8333, 0.3438], ["H", 1.0, 0.3333, 0.3438], ["Ga", 0.9977, 0.4988, 0.9995], ["Ga", 0.1636, 0.8318, 0.0006], ["Ga", 0.0035, 0.0053, 0.0005], ["Ga", 0.1686, 0.3365, 0.0013], ["Ga", 0.3361, 0.6736, 0.0032], ["Ga", 0.332, 0.1701, 0.003], ["Ga", 0.5001, 0.5045, 0.0008], ["Ga", 0.6707, 0.8372, 0.0007], ["Ga", 0.4981, 0.0034, 0.9987], ["Ga", 0.6599, 0.3303, 0.9988], ["Ga", 0.8288, 0.6631, 0.0009], ["Ga", 0.8343, 0.1675, 0.0004], ["N", 0.1647, 0.6666, 0.0145], ["N", 0.331, 0.9998, 0.0139], ["N", 0.1666, 0.1701, 0.0155], ["N", 0.3338, 0.5049, 0.0146], ["N", 0.5055, 0.842, 0.0139], ["N", 0.4996, 0.3381, 0.0143], ["N", 0.6662, 0.6694, 0.0148], ["N", 0.8362, 0.0017, 0.0145], ["N", 0.6648, 0.1667, 0.0129], ["N", 0.8279, 0.4952, 0.0137], ["N", 0.9979, 0.8336, 0.0129], ["N", 0.0006, 0.3341, 0.0138], ["Ga", 0.1656, 0.6661, 0.0561], ["Ga", 0.3335, 0.9996, 0.0558], ["Ga", 0.1663, 0.1669, 0.0566], ["Ga", 0.3336, 0.5002, 0.0563], ["Ga", 0.5019, 0.8355, 0.0559], ["Ga", 0.5011, 0.3347, 0.056], ["Ga", 0.6667, 0.667, 0.0561], ["Ga", 0.8339, 0.0003, 0.0559], ["Ga", 0.6662, 0.1667, 0.0552], ["Ga", 0.8323, 0.4988, 0.0554], ["Ga", 0.9997, 0.8335, 0.0554], ["Ga", 1.0, 0.3335, 0.0556], ["N", 0.0, 0.5, 0.0695], ["N", 0.1667, 0.8333, 0.0695], ["N", 0.0, 0.0, 0.0695], ["N", 0.1667, 0.3333, 0.0695], ["N", 0.3333, 0.6667, 0.0695], ["N", 0.3333, 0.1667, 0.0695], ["N", 0.5, 0.5, 0.0695], ["N", 0.6667, 0.8333, 0.0695], ["N", 0.5, 0.0, 0.0695], ["N", 0.6667, 0.3333, 0.0695], ["N", 0.8333, 0.6667, 0.0695], ["N", 0.8333, 0.1667, 0.0695], ["Ga", 0.0, 0.5, 0.1116], ["Ga", 0.1667, 0.8333, 0.1116], ["Ga", 0.0, 0.0, 0.1116], ["Ga", 0.1667, 0.3333, 0.1116], ["Ga", 0.3333, 0.6667, 0.1116], ["Ga", 0.3333, 0.1667, 0.1116], ["Ga", 0.5, 0.5, 0.1116], ["Ga", 0.6667, 0.8333, 0.1116], ["Ga", 0.5, 0.0, 0.1116], ["Ga", 0.6667, 0.3333, 0.1116], ["Ga", 0.8333, 0.6667, 0.1116], ["Ga", 0.8333, 0.1667, 0.1116], ["N", 0.1667, 0.6667, 0.1253], ["N", 0.3333, 1.0, 0.1253], ["N", 0.1667, 0.1667, 0.1253], ["N", 0.3333, 0.5, 0.1253], ["N", 0.5, 0.8333, 0.1253], ["N", 0.5, 0.3333, 0.1253], ["N", 0.6667, 0.6667, 0.1253], ["N", 0.8333, 1.0, 0.1253], ["N", 0.6667, 0.1667, 0.1253], ["N", 0.8333, 0.5, 0.1253], ["N", 0.0, 0.8333, 0.1253], ["N", 1.0, 0.3333, 0.1253], ["Ga", 0.1667, 0.6667, 0.1673], ["Ga", 0.3333, 1.0, 0.1673], ["Ga", 0.1667, 0.1667, 0.1673], ["Ga", 0.3333, 0.5, 0.1673], ["Ga", 0.5, 0.8333, 0.1673], ["Ga", 0.5, 0.3333, 0.1673], ["Ga", 0.6667, 0.6667, 0.1673], ["Ga", 0.8333, 1.0, 0.1673], ["Ga", 0.6667, 0.1667, 0.1673], ["Ga", 0.8333, 0.5, 0.1673], ["Ga", 0.0, 0.8333, 0.1673], ["Ga", 1.0, 0.3333, 0.1673], ["N", 0.0, 0.5, 0.1811], ["N", 0.1667, 0.8333, 0.1811], ["N", 0.0, 0.0, 0.1811], ["N", 0.1667, 0.3333, 0.1811], ["N", 0.3333, 0.6667, 0.1811], ["N", 0.3333, 0.1667, 0.1811], ["N", 0.5, 0.5, 0.1811], ["N", 0.6667, 0.8333, 0.1811], ["N", 0.5, 0.0, 0.1811], ["N", 0.6667, 0.3333, 0.1811], ["N", 0.8333, 0.6667, 0.1811], ["N", 0.8333, 0.1667, 0.1811], ["Ga", 0.0, 0.5, 0.2231], ["Ga", 0.1667, 0.8333, 0.2231], ["Ga", 0.0, 0.0, 0.2231], ["Ga", 0.1667, 0.3333, 0.2231], ["Ga", 0.3333, 0.6667, 0.2231], ["Ga", 0.3333, 0.1667, 0.2231], ["Ga", 0.5, 0.5, 0.2231], ["Ga", 0.6667, 0.8333, 0.2231], ["Ga", 0.5, 0.0, 0.2231], ["Ga", 0.6667, 0.3333, 0.2231], ["Ga", 0.8333, 0.6667, 0.2231], ["Ga", 0.8333, 0.1667, 0.2231], ["N", 0.1667, 0.6667, 0.2369], ["N", 0.3333, 1.0, 0.2369], ["N", 0.1667, 0.1667, 0.2369], ["N", 0.3333, 0.5, 0.2369], ["N", 0.5, 0.8333, 0.2369], ["N", 0.5, 0.3333, 0.2369], ["N", 0.6667, 0.6667, 0.2369], ["N", 0.8333, 1.0, 0.2369], ["N", 0.6667, 0.1667, 0.2369], ["N", 0.8333, 0.5, 0.2369], ["N", 0.0, 0.8333, 0.2369], ["N", 1.0, 0.3333, 0.2369], ["H", 0.3333, 1.0, 0.2588], ["H", 0.1667, 0.1667, 0.2588], ["H", 0.3333, 0.5, 0.2588], ["H", 0.5, 0.8333, 0.2588], ["H", 0.6667, 0.6667, 0.2588], ["H", 0.6667, 0.1667, 0.2588], ["H", 0.8333, 0.5, 0.2588], ["H", 0.0, 0.8333, 0.2588], ["H", 1.0, 0.3333, 0.2588], ["O", 0.159, 0.2031, 0.8541], ["Ta", 0.3837, 0.4774, 0.6958], ["Ta", 0.5264, 0.8473, 0.8132], ["O", 0.9118, 0.2862, 0.8036], ["Ta", 0.1721, 0.121, 0.6655], ["O", 0.7266, 0.5714, 0.7426], ["O", 0.666, 0.0433, 0.8159], ["O", 0.6929, 0.0077, 0.9109], ["O", 0.0589, 0.9451, 0.8751], ["O", 0.1587, 0.7668, 0.8545], ["O", 0.2191, 0.4782, 0.6813], ["Ta", 0.6845, 0.6923, 0.7677], ["O", 0.0518, 0.712, 0.6919], ["O", 0.3212, 0.1722, 0.9635], ["Ta", 0.3825, 0.3399, 0.7633], ["Sc", 0.0075, 0.5713, 0.8669], ["Ta", 0.9703, 0.0215, 0.8507], ["O", 0.5311, 0.4294, 0.6945], ["O", 0.6857, 0.7941, 0.7331], ["Ta", 0.1729, 0.7673, 0.7822], ["O", 0.5879, 0.4214, 0.8506], ["O", 0.3611, 0.7099, 0.9638], ["O", 0.4538, 0.9975, 0.9581], ["O", 0.2067, 0.3495, 0.962], ["O", 0.5456, 0.7218, 0.8352], ["Ta", 0.5228, 0.827, 0.6661], ["O", 0.2512, 0.2696, 0.6932], ["O", 0.5974, 0.2818, 0.9606], ["O", 0.7308, 0.5888, 0.9091], ["O", 0.8607, 0.2136, 0.6415], ["O", 0.3426, 0.085, 0.8499], ["O", 0.3509, 0.7965, 0.7929], ["O", 0.8421, 0.4004, 0.8441], ["Ta", 0.9411, 0.4027, 0.7712], ["O", 0.8586, 0.4366, 0.8985], ["O", 0.7462, 0.2947, 0.7603], ["O", 0.8341, 0.8447, 0.9187], ["O", 0.2905, 0.1607, 0.9143], ["O", 0.6555, 0.8206, 0.6406], ["O", 0.2526, 0.6603, 0.9144], ["Ta", 0.6627, 0.6709, 0.9367], ["O", 0.3568, 0.9585, 0.9085], ["O", 0.9132, 0.5109, 0.7386], ["Sc", 0.0455, 0.0008, 0.7726], ["Sc", 0.0809, 0.2359, 0.7231], ["O", 0.6438, 0.1862, 0.8613], ["O", 0.9836, 0.4956, 0.9612], ["O", 0.0368, 0.581, 0.7923], ["Ta", 0.9356, 0.6877, 0.7244], ["O", 0.1598, 0.8055, 0.9605], ["O", 0.5606, 0.2702, 0.9049], ["O", 0.4992, 0.6701, 0.6888], ["Ta", 0.319, 0.9249, 0.8662], ["O", 0.5117, 0.5314, 0.7755], ["O", 0.0161, 0.9838, 0.6405], ["O", 0.7926, 0.5239, 0.6951], ["Ta", 0.1662, 0.1919, 0.9367], ["O", 0.7079, 0.9821, 0.6893], ["O", 0.3218, 0.1786, 0.6402], ["O", 0.2386, 0.3777, 0.9099], ["O", 0.4243, 0.8787, 0.6926], ["Ta", 0.2033, 0.3779, 0.8705], ["O", 0.1321, 0.279, 0.6406], ["Sc", 0.2456, 0.8245, 0.6754], ["Ta", 0.7934, 0.2042, 0.8362], ["O", 0.0189, 0.7103, 0.9068], ["O", 0.9252, 0.8121, 0.7538], ["O", 0.765, 0.6938, 0.8031], ["O", 0.6658, 0.3321, 0.6433], ["O", 0.4463, 0.8919, 0.849], ["O", 0.3384, 0.4519, 0.7342], ["O", 0.5219, 0.4976, 0.6428], ["Ta", 0.0415, 0.3646, 0.6616], ["O", 0.8766, 0.8011, 0.6978], ["O", 0.3556, 0.7299, 0.6432], ["O", 0.1864, 0.978, 0.6827], ["O", 0.8256, 0.1406, 0.9621], ["O", 0.8086, 0.8434, 0.8595], ["O", 0.0594, 0.3663, 0.7518], ["Ta", 0.2999, 0.8094, 0.9385], ["O", 0.7005, 0.8415, 0.9609], ["O", 0.5592, 0.0136, 0.6438], ["O", 0.7953, 0.6321, 0.9621], ["O", 0.0009, 0.0814, 0.6914], ["Sc", 0.8897, 0.5509, 0.935], ["O", 0.195, 0.1865, 0.7536], ["Ta", 0.6632, 0.4788, 0.6627], ["O", 0.6188, 0.8176, 0.7828], ["Sc", 0.3802, 0.2764, 0.8415], ["O", 0.3727, 0.4576, 0.8542], ["O", 0.1106, 0.4689, 0.8602], ["O", 0.3588, 0.2782, 0.8007], ["Sc", 0.3408, 0.5497, 0.9362], ["O", 0.5053, 0.5404, 0.9617], ["Ta", 0.6958, 0.3789, 0.7296], ["Ta", 0.8212, 0.0174, 0.9338], ["O", 0.5166, 0.6534, 0.9142], ["O", 0.921, 0.0564, 0.7434], ["O", 0.8108, 0.6401, 0.6415], ["Sc", 0.7101, 0.1575, 0.6712], ["O", 0.5099, 0.2992, 0.7473], ["O", 0.8475, 0.6291, 0.8601], ["O", 0.143, 0.8103, 0.6391], ["O", 0.9803, 0.0149, 0.8121], ["Sc", 0.6736, 0.6422, 0.8401], ["Ta", 0.9054, 0.771, 0.8891], ["Ta", 0.6943, 0.3675, 0.8746], ["O", 0.0337, 0.0449, 0.9615], ["Sc", 0.9813, 0.8023, 0.6609], ["O", 0.0234, 0.5005, 0.6417], ["Ta", 0.8262, 0.9386, 0.7115], ["Ta", 0.4511, 0.1582, 0.9361], ["O", 0.1532, 0.9145, 0.793], ["O", 0.6539, 0.2477, 0.7016], ["O", 0.893, 0.1423, 0.8582], ["O", 0.003, 0.135, 0.9136], ["O", 0.1327, 0.7613, 0.7439], ["O", 0.9384, 0.2896, 0.6947]]}, "structure_after_r2scan": {"lattice_angstrom": [[9.567, 5.524, 0.0], [-9.567, 5.524, 0.0], [0.0, 0.0, 46.563]], "sites_fractional": [["Ga", 0.0052, 0.498, 0.6025], ["Ga", 0.1661, 0.83, 0.6015], ["Ga", 0.9998, 0.9966, 0.6015], ["Ga", 0.1653, 0.3257, 0.602], ["Ga", 0.3352, 0.6722, 0.6039], ["Ga", 0.3349, 0.1649, 0.6009], ["Ga", 0.5017, 0.4969, 0.6035], ["Ga", 0.6667, 0.8305, 0.6027], ["Ga", 0.507, 0.999, 0.6035], ["Ga", 0.6681, 0.329, 0.601], ["Ga", 0.828, 0.6579, 0.6014], ["Ga", 0.8361, 0.1665, 0.6019], ["N", 0.1682, 0.6646, 0.5884], ["N", 0.3372, 0.9973, 0.5895], ["N", 0.1665, 0.1619, 0.5874], ["N", 0.3339, 0.4998, 0.5914], ["N", 0.5018, 0.8323, 0.5882], ["N", 0.5022, 0.332, 0.5882], ["N", 0.6652, 0.6631, 0.5886], ["N", 0.8337, 0.9982, 0.5891], ["N", 0.6692, 0.165, 0.5881], ["N", 0.8369, 0.4963, 0.5888], ["N", 0.9957, 0.8269, 0.5885], ["N", 0.0029, 0.3317, 0.5879], ["Ga", 0.1672, 0.6661, 0.5469], ["Ga", 0.3345, 0.9996, 0.5472], ["Ga", 0.1664, 0.1662, 0.5462], ["Ga", 0.3336, 0.5006, 0.548], ["Ga", 0.5001, 0.8334, 0.547], ["Ga", 0.5003, 0.3336, 0.5466], ["Ga", 0.6662, 0.6664, 0.5469], ["Ga", 0.8331, 0.9998, 0.5471], ["Ga", 0.6667, 0.166, 0.5466], ["Ga", 0.8343, 0.4997, 0.5468], ["Ga", 0.9993, 0.8325, 0.5467], ["Ga", 0.0003, 0.3332, 0.5466], ["N", 0.0, 0.5, 0.533], ["N", 0.1667, 0.8333, 0.533], ["N", 0.0, 0.0, 0.533], ["N", 0.1667, 0.3333, 0.533], ["N", 0.3333, 0.6667, 0.533], ["N", 0.3333, 0.1667, 0.533], ["N", 0.5, 0.5, 0.533], ["N", 0.6667, 0.8333, 0.533], ["N", 0.5, 0.0, 0.533], ["N", 0.6667, 0.3333, 0.533], ["N", 0.8333, 0.6667, 0.533], ["N", 0.8333, 0.1667, 0.533], ["Ga", 0.0, 0.5, 0.491], ["Ga", 0.1667, 0.8333, 0.491], ["Ga", 0.0, 0.0, 0.491], ["Ga", 0.1667, 0.3333, 0.491], ["Ga", 0.3333, 0.6667, 0.491], ["Ga", 0.3333, 0.1667, 0.491], ["Ga", 0.5, 0.5, 0.491], ["Ga", 0.6667, 0.8333, 0.491], ["Ga", 0.5, 0.0, 0.491], ["Ga", 0.6667, 0.3333, 0.491], ["Ga", 0.8333, 0.6667, 0.491], ["Ga", 0.8333, 0.1667, 0.491], ["N", 0.1667, 0.6667, 0.4773], ["N", 0.3333, 1.0, 0.4773], ["N", 0.1667, 0.1667, 0.4773], ["N", 0.3333, 0.5, 0.4773], ["N", 0.5, 0.8333, 0.4773], ["N", 0.5, 0.3333, 0.4773], ["N", 0.6667, 0.6667, 0.4773], ["N", 0.8333, 1.0, 0.4773], ["N", 0.6667, 0.1667, 0.4773], ["N", 0.8333, 0.5, 0.4773], ["N", 0.0, 0.8333, 0.4773], ["N", 1.0, 0.3333, 0.4773], ["Ga", 0.1667, 0.6667, 0.4352], ["Ga", 0.3333, 1.0, 0.4352], ["Ga", 0.1667, 0.1667, 0.4352], ["Ga", 0.3333, 0.5, 0.4352], ["Ga", 0.5, 0.8333, 0.4352], ["Ga", 0.5, 0.3333, 0.4352], ["Ga", 0.6667, 0.6667, 0.4352], ["Ga", 0.8333, 1.0, 0.4352], ["Ga", 0.6667, 0.1667, 0.4352], ["Ga", 0.8333, 0.5, 0.4352], ["Ga", 0.0, 0.8333, 0.4352], ["Ga", 1.0, 0.3333, 0.4352], ["N", 0.0, 0.5, 0.4215], ["N", 0.1667, 0.8333, 0.4215], ["N", 0.0, 0.0, 0.4215], ["N", 0.1667, 0.3333, 0.4215], ["N", 0.3333, 0.6667, 0.4215], ["N", 0.3333, 0.1667, 0.4215], ["N", 0.5, 0.5, 0.4215], ["N", 0.6667, 0.8333, 0.4215], ["N", 0.5, 0.0, 0.4215], ["N", 0.6667, 0.3333, 0.4215], ["N", 0.8333, 0.6667, 0.4215], ["N", 0.8333, 0.1667, 0.4215], ["Ga", 0.0, 0.5, 0.3795], ["Ga", 0.1667, 0.8333, 0.3795], ["Ga", 0.0, 0.0, 0.3795], ["Ga", 0.1667, 0.3333, 0.3795], ["Ga", 0.3333, 0.6667, 0.3795], ["Ga", 0.3333, 0.1667, 0.3795], ["Ga", 0.5, 0.5, 0.3795], ["Ga", 0.6667, 0.8333, 0.3795], ["Ga", 0.5, 0.0, 0.3795], ["Ga", 0.6667, 0.3333, 0.3795], ["Ga", 0.8333, 0.6667, 0.3795], ["Ga", 0.8333, 0.1667, 0.3795], ["N", 0.1667, 0.6667, 0.3657], ["N", 0.3333, 1.0, 0.3657], ["N", 0.1667, 0.1667, 0.3657], ["N", 0.3333, 0.5, 0.3657], ["N", 0.5, 0.8333, 0.3657], ["N", 0.5, 0.3333, 0.3657], ["N", 0.6667, 0.6667, 0.3657], ["N", 0.8333, 1.0, 0.3657], ["N", 0.6667, 0.1667, 0.3657], ["N", 0.8333, 0.5, 0.3657], ["N", 0.0, 0.8333, 0.3657], ["N", 1.0, 0.3333, 0.3657], ["H", 0.3333, 1.0, 0.3438], ["H", 0.1667, 0.1667, 0.3438], ["H", 0.3333, 0.5, 0.3438], ["H", 0.5, 0.8333, 0.3438], ["H", 0.6667, 0.6667, 0.3438], ["H", 0.6667, 0.1667, 0.3438], ["H", 0.8333, 0.5, 0.3438], ["H", 0.0, 0.8333, 0.3438], ["H", 1.0, 0.3333, 0.3438], ["Ga", 0.9976, 0.4993, 0.9993], ["Ga", 0.1627, 0.8318, 0.0007], ["Ga", 0.0032, 0.0063, 0.9998], ["Ga", 0.1694, 0.337, 0.0024], ["Ga", 0.3353, 0.6735, 0.003], ["Ga", 0.3303, 0.1677, 0.0024], ["Ga", 0.499, 0.5057, 0.0003], ["Ga", 0.6717, 0.8387, 0.0002], ["Ga", 0.4983, 0.0037, 0.9985], ["Ga", 0.6587, 0.3313, 0.9986], ["Ga", 0.8281, 0.6633, 0.0008], ["Ga", 0.8348, 0.1683, 0.9993], ["N", 0.1643, 0.667, 0.0145], ["N", 0.3315, 0.9992, 0.0139], ["N", 0.1663, 0.1689, 0.0155], ["N", 0.3347, 0.5066, 0.0149], ["N", 0.5057, 0.8422, 0.0135], ["N", 0.4973, 0.3376, 0.0138], ["N", 0.6656, 0.6703, 0.0146], ["N", 0.8365, 0.0031, 0.0141], ["N", 0.6653, 0.1678, 0.0124], ["N", 0.8273, 0.4954, 0.0136], ["N", 0.9971, 0.8344, 0.0127], ["N", 0.0002, 0.3342, 0.0136], ["Ga", 0.1656, 0.6662, 0.056], ["Ga", 0.3334, 0.9995, 0.0558], ["Ga", 0.1662, 0.1666, 0.0566], ["Ga", 0.3339, 0.5007, 0.0564], ["Ga", 0.502, 0.8357, 0.0557], ["Ga", 0.5005, 0.3346, 0.0557], ["Ga", 0.6665, 0.6673, 0.0559], ["Ga", 0.834, 0.0006, 0.0556], ["Ga", 0.6665, 0.1669, 0.0549], ["Ga", 0.8322, 0.4988, 0.0554], ["Ga", 0.9994, 0.8337, 0.0553], ["Ga", 0.9996, 0.3334, 0.0555], ["N", 0.0, 0.5, 0.0695], ["N", 0.1667, 0.8333, 0.0695], ["N", 0.0, 0.0, 0.0695], ["N", 0.1667, 0.3333, 0.0695], ["N", 0.3333, 0.6667, 0.0695], ["N", 0.3333, 0.1667, 0.0695], ["N", 0.5, 0.5, 0.0695], ["N", 0.6667, 0.8333, 0.0695], ["N", 0.5, 0.0, 0.0695], ["N", 0.6667, 0.3333, 0.0695], ["N", 0.8333, 0.6667, 0.0695], ["N", 0.8333, 0.1667, 0.0695], ["Ga", 0.0, 0.5, 0.1116], ["Ga", 0.1667, 0.8333, 0.1116], ["Ga", 0.0, 0.0, 0.1116], ["Ga", 0.1667, 0.3333, 0.1116], ["Ga", 0.3333, 0.6667, 0.1116], ["Ga", 0.3333, 0.1667, 0.1116], ["Ga", 0.5, 0.5, 0.1116], ["Ga", 0.6667, 0.8333, 0.1116], ["Ga", 0.5, 0.0, 0.1116], ["Ga", 0.6667, 0.3333, 0.1116], ["Ga", 0.8333, 0.6667, 0.1116], ["Ga", 0.8333, 0.1667, 0.1116], ["N", 0.1667, 0.6667, 0.1253], ["N", 0.3333, 1.0, 0.1253], ["N", 0.1667, 0.1667, 0.1253], ["N", 0.3333, 0.5, 0.1253], ["N", 0.5, 0.8333, 0.1253], ["N", 0.5, 0.3333, 0.1253], ["N", 0.6667, 0.6667, 0.1253], ["N", 0.8333, 1.0, 0.1253], ["N", 0.6667, 0.1667, 0.1253], ["N", 0.8333, 0.5, 0.1253], ["N", 0.0, 0.8333, 0.1253], ["N", 1.0, 0.3333, 0.1253], ["Ga", 0.1667, 0.6667, 0.1673], ["Ga", 0.3333, 1.0, 0.1673], ["Ga", 0.1667, 0.1667, 0.1673], ["Ga", 0.3333, 0.5, 0.1673], ["Ga", 0.5, 0.8333, 0.1673], ["Ga", 0.5, 0.3333, 0.1673], ["Ga", 0.6667, 0.6667, 0.1673], ["Ga", 0.8333, 1.0, 0.1673], ["Ga", 0.6667, 0.1667, 0.1673], ["Ga", 0.8333, 0.5, 0.1673], ["Ga", 0.0, 0.8333, 0.1673], ["Ga", 1.0, 0.3333, 0.1673], ["N", 0.0, 0.5, 0.1811], ["N", 0.1667, 0.8333, 0.1811], ["N", 0.0, 0.0, 0.1811], ["N", 0.1667, 0.3333, 0.1811], ["N", 0.3333, 0.6667, 0.1811], ["N", 0.3333, 0.1667, 0.1811], ["N", 0.5, 0.5, 0.1811], ["N", 0.6667, 0.8333, 0.1811], ["N", 0.5, 0.0, 0.1811], ["N", 0.6667, 0.3333, 0.1811], ["N", 0.8333, 0.6667, 0.1811], ["N", 0.8333, 0.1667, 0.1811], ["Ga", 0.0, 0.5, 0.2231], ["Ga", 0.1667, 0.8333, 0.2231], ["Ga", 0.0, 0.0, 0.2231], ["Ga", 0.1667, 0.3333, 0.2231], ["Ga", 0.3333, 0.6667, 0.2231], ["Ga", 0.3333, 0.1667, 0.2231], ["Ga", 0.5, 0.5, 0.2231], ["Ga", 0.6667, 0.8333, 0.2231], ["Ga", 0.5, 0.0, 0.2231], ["Ga", 0.6667, 0.3333, 0.2231], ["Ga", 0.8333, 0.6667, 0.2231], ["Ga", 0.8333, 0.1667, 0.2231], ["N", 0.1667, 0.6667, 0.2369], ["N", 0.3333, 1.0, 0.2369], ["N", 0.1667, 0.1667, 0.2369], ["N", 0.3333, 0.5, 0.2369], ["N", 0.5, 0.8333, 0.2369], ["N", 0.5, 0.3333, 0.2369], ["N", 0.6667, 0.6667, 0.2369], ["N", 0.8333, 1.0, 0.2369], ["N", 0.6667, 0.1667, 0.2369], ["N", 0.8333, 0.5, 0.2369], ["N", 0.0, 0.8333, 0.2369], ["N", 1.0, 0.3333, 0.2369], ["H", 0.3333, 1.0, 0.2588], ["H", 0.1667, 0.1667, 0.2588], ["H", 0.3333, 0.5, 0.2588], ["H", 0.5, 0.8333, 0.2588], ["H", 0.6667, 0.6667, 0.2588], ["H", 0.6667, 0.1667, 0.2588], ["H", 0.8333, 0.5, 0.2588], ["H", 0.0, 0.8333, 0.2588], ["H", 1.0, 0.3333, 0.2588], ["O", 0.1488, 0.1723, 0.8533], ["Ta", 0.3753, 0.4743, 0.6982], ["Ta", 0.5165, 0.832, 0.8156], ["O", 0.8709, 0.2709, 0.8003], ["Ta", 0.169, 0.131, 0.6645], ["O", 0.7253, 0.5809, 0.7419], ["O", 0.6773, 0.0157, 0.823], ["O", 0.7177, 0.0166, 0.9076], ["O", 0.0488, 0.9267, 0.8721], ["O", 0.1545, 0.7567, 0.8528], ["O", 0.1799, 0.4315, 0.6896], ["Ta", 0.6895, 0.7066, 0.7676], ["O", 0.0543, 0.7243, 0.6933], ["O", 0.3109, 0.1545, 0.9629], ["Ta", 0.3896, 0.3476, 0.7666], ["Sc", 0.0122, 0.5667, 0.8685], ["Ta", 0.9583, 0.0102, 0.8494], ["O", 0.5421, 0.4618, 0.6972], ["O", 0.694, 0.8164, 0.7331], ["Ta", 0.1648, 0.7602, 0.7845], ["O", 0.5768, 0.4204, 0.8525], ["O", 0.354, 0.7076, 0.9635], ["O", 0.4584, 0.9993, 0.9576], ["O", 0.2141, 0.3501, 0.9638], ["O", 0.519, 0.6889, 0.8341], ["Ta", 0.5147, 0.8293, 0.6658], ["O", 0.2743, 0.2673, 0.6935], ["O", 0.5969, 0.2887, 0.9602], ["O", 0.7249, 0.5837, 0.9093], ["O", 0.8506, 0.1951, 0.641], ["O", 0.3373, 0.0711, 0.8494], ["O", 0.346, 0.7929, 0.7946], ["O", 0.8501, 0.4001, 0.8451], ["Ta", 0.9263, 0.3962, 0.7683], ["O", 0.8564, 0.4326, 0.8992], ["O", 0.7402, 0.2858, 0.7519], ["O", 0.8379, 0.8421, 0.9187], ["O", 0.3183, 0.2011, 0.9136], ["O", 0.6482, 0.8169, 0.6414], ["O", 0.2612, 0.6783, 0.9127], ["Ta", 0.6629, 0.6723, 0.9369], ["O", 0.3484, 0.9658, 0.9091], ["O", 0.908, 0.519, 0.7388], ["Sc", 0.0485, 0.0019, 0.7736], ["Sc", 0.1078, 0.2495, 0.7252], ["O", 0.6368, 0.1919, 0.8567], ["O", 0.9849, 0.4969, 0.961], ["O", 0.0266, 0.5703, 0.7912], ["Ta", 0.9369, 0.6984, 0.7253], ["O", 0.1564, 0.8089, 0.9607], ["O", 0.5729, 0.2604, 0.9038], ["O", 0.4654, 0.6649, 0.689], ["Ta", 0.3111, 0.9144, 0.8669], ["O", 0.514, 0.5433, 0.7739], ["O", 0.0068, 0.9812, 0.641], ["O", 0.8003, 0.5448, 0.6949], ["Ta", 0.1777, 0.2019, 0.9379], ["O", 0.7024, 0.9884, 0.6881], ["O", 0.3151, 0.168, 0.6396], ["O", 0.2179, 0.3777, 0.9131], ["O", 0.4268, 0.8979, 0.6914], ["Ta", 0.1554, 0.3304, 0.8744], ["O", 0.1348, 0.279, 0.6409], ["Sc", 0.2451, 0.8499, 0.6768], ["Ta", 0.791, 0.1988, 0.8365], ["O", 0.0148, 0.7044, 0.9066], ["O", 0.9182, 0.814, 0.7555], ["O", 0.7598, 0.6898, 0.8032], ["O", 0.6723, 0.3268, 0.6412], ["O", 0.4426, 0.8827, 0.8512], ["O", 0.3251, 0.4414, 0.7366], ["O", 0.5217, 0.4803, 0.6427], ["Ta", 0.0149, 0.3383, 0.6641], ["O", 0.8874, 0.8267, 0.6986], ["O", 0.3527, 0.7281, 0.6424], ["O", 0.1716, 0.9849, 0.6838], ["O", 0.8307, 0.1436, 0.9607], ["O", 0.7966, 0.831, 0.8596], ["O", 0.0497, 0.3619, 0.7508], ["Ta", 0.2996, 0.8168, 0.9392], ["O", 0.7048, 0.8463, 0.9603], ["O", 0.5488, 0.0102, 0.6423], ["O", 0.7936, 0.6313, 0.9623], ["O", 0.0034, 0.1306, 0.6888], ["Sc", 0.8827, 0.5444, 0.9353], ["O", 0.204, 0.1886, 0.7566], ["Ta", 0.6587, 0.4636, 0.6642], ["O", 0.6171, 0.8211, 0.7839], ["Sc", 0.3674, 0.2663, 0.8455], ["O", 0.3317, 0.4194, 0.8609], ["O", 0.1032, 0.4544, 0.8627], ["O", 0.3727, 0.2933, 0.8042], ["Sc", 0.3432, 0.5606, 0.9336], ["O", 0.5041, 0.5447, 0.9613], ["Ta", 0.6917, 0.394, 0.7271], ["Ta", 0.8346, 0.0214, 0.9331], ["O", 0.522, 0.6621, 0.9135], ["O", 0.9389, 0.0657, 0.742], ["O", 0.8063, 0.6292, 0.642], ["Sc", 0.6941, 0.1668, 0.6695], ["O", 0.5147, 0.3101, 0.7486], ["O", 0.8366, 0.6115, 0.8608], ["O", 0.1387, 0.8121, 0.64], ["O", 0.9603, 0.0054, 0.8108], ["Sc", 0.6657, 0.6328, 0.8398], ["Ta", 0.8988, 0.7614, 0.8886], ["Ta", 0.7006, 0.3752, 0.873], ["O", 0.0315, 0.0496, 0.9607], ["Sc", 0.9725, 0.8, 0.661], ["O", 0.031, 0.4838, 0.6415], ["Ta", 0.8292, 0.9572, 0.7104], ["Ta", 0.4564, 0.1637, 0.9347], ["O", 0.1407, 0.9046, 0.7955], ["O", 0.6254, 0.2843, 0.6936], ["O", 0.9173, 0.1631, 0.858], ["O", 0.0174, 0.1358, 0.9111], ["O", 0.1278, 0.7652, 0.7461], ["O", 0.878, 0.2977, 0.6913]]}, "definitions": "The barrier for holes is the channel's valence edge less the insulator's, and that for electrons is the insulator's conduction edge less the channel's. By our own rule, the glass's valence edge passes over one filled level for every 20 anions, which in oxides usually puts it 0.2 to 0.7 eV under the highest, and with nitrogen can put it further. Its conduction edge passes over up to as many empty levels that are spread over fewer than ten atoms.", "run_times": ["r²SCAN and HSE06 on the channel's crystal (4 atoms): 11 s on 16 vCPUs (Intel Xeon).", "melt, quench and vibrations of the glass with PET-MAD, 6 runs (96 atoms): 1,505 to 1,688 s each on 4 vCPUs (AMD EPYC).", "r²SCAN relaxation of the glass in the DFT code, 6 runs (96 atoms): 323 to 549 s each on 16 vCPUs (Intel Xeon).", "levels of the glass in the DFT code, once with HSE06 and twice with dielectric-dependent PBE0, 6 runs (96 atoms): 288 to 812 s each on 16 vCPUs (Intel Xeon).", "melt and quench of the insulator on the channel with PET-MAD, 10 runs (286 atoms): 1,160 to 1,697 s each on 16 vCPUs (AMD EPYC).", "r²SCAN relaxation of the stack in the DFT code, 10 runs (376 atoms): 507 to 1,589 s each on 16 vCPUs (Intel Xeon)."]}